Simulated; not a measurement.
{"formula": "Nb2Mo8Mn", "space_group": "C2/m", "property": "electric field gradients and quadrupole couplings", "method": {"name": "r²SCAN", "program": "dft", "known_error": "In our tests on 74 crystals, none a known magnet or with a U, 83 quadrupole couplings lay typically 10% from the measured ones, but small ones can be far off, and in four salts with nearly degenerate d orbitals Fe's Mössbauer splittings were mostly 1.6 to 3 times too large."}, "notes": ["The gradients are for atoms at rest. Vzz is the tensor's principal value of largest size. A coupling is the size of eQVzz/h, for the isotope's tabulated quadrupole moment Q (Stone, IAEA, INDC(NDS)-0833, 2021). A site's number counts its element's sites in the structure's order.", "The gradients are those of the magnetic state, whose order, uneven filling of the orbitals or slight distortion can give a site a gradient or an asymmetry that the structure's symmetry forbids. Where it makes a site's atoms differ, the largest is given. An NQR line leaves out the hyperfine field of that order, which would split it.", "The remaining notes are on the crystal's structure and ground state.", "r²SCAN can give a metal moments that are too large, or that the real one lacks, and can choose the wrong order."], "caution": "Some of these results are doubtful; see the notes after them.", "values": {"sites": {"Nb": {"Vzz_1e21_V_per_m2": -2.1, "asymmetry": 0.84, "Vzz_axis": "at 89° to its shortest bond (to Mo)", "isotope": "93Nb", "quadrupole_coupling_size_MHz": 16.3, "highest_NQR_line_MHz": 2.55}, "Mo1": {"Vzz_1e21_V_per_m2": 2.57, "asymmetry": 0.47, "isotope": "95Mo", "quadrupole_coupling_size_MHz": 1.36, "highest_NQR_line_MHz": 0.394}, "Mo2": {"Vzz_1e21_V_per_m2": 1.6, "asymmetry": 0.62, "isotope": "95Mo", "quadrupole_coupling_size_MHz": 0.854, "highest_NQR_line_MHz": 0.24}, "Mo3": {"Vzz_1e21_V_per_m2": 1.66, "asymmetry": 0.24, "isotope": "95Mo", "quadrupole_coupling_size_MHz": 0.885, "highest_NQR_line_MHz": 0.263}, "Mo4": {"Vzz_1e21_V_per_m2": -1.06, "asymmetry": 0.17, "isotope": "95Mo", "quadrupole_coupling_size_MHz": 0.561, "highest_NQR_line_MHz": 0.167}, "Mn": {"Vzz_1e21_V_per_m2": -0.32, "asymmetry": 0.38, "isotope": "55Mn", "quadrupole_coupling_size_MHz": 2.54, "highest_NQR_line_MHz": 0.743}}}, "structure": {"cell": {"a": 16.107, "b": 3.175, "c": 7.057, "beta": 105.44}, "sites": [["Nb", "4i", 0.2747, 0, 0.3603], ["Mo", "4i", 0.0878, 0, 0.4449], ["Mo", "4i", 0.178, 0, 0.9097], ["Mo", "4i", 0.3651, 0, 0.8237], ["Mo", "4i", 0.4559, 0, 0.275], ["Mn", "2a", 0, 0, 0]], "relaxed_in": "r²SCAN", "starting_structure": "a calculated one from the Alexandria database"}, "ground_state": {"method": "r²SCAN", "program": "dft", "energy_above_hull_meV_per_atom": 66, "magnetic_order": "antiferromagnetic", "kind_of_order_is_decided_in_this_method": false}, "notes_on_the_results": {"notes": ["At Nb, a coarser mesh of k-points changes the gradient by 9%.", "By Löwdin's projections, Nb's d orbitals hold 4.31 electrons, and dxy + dx²−y² − (dxz + dyz)/2 − dz² is +0.03, with z along the axis of Vzz. These counts move charge from anions to cations, so they compare only between sites with like neighbours, and to about 0.03 electron. A positive imbalance makes Vzz more positive, but uneven p orbitals, which aren't counted, often outweigh it.", "At Mo1, Mo2, Mo3, Mo4 and Mn, a coarser mesh of k-points may change the gradient by up to a quarter, or by 0.04 × 10²¹ V/m² where it is small.", "Where the asymmetry is near 1, Vzz's sign and axis say little.", "The remaining notes are on the crystal's structure and ground state.", "The magnetic order is undecided, since the lowest states are too close to rank with confidence."]}, "run_times": {"this_property": ["r²SCAN single point with electric field gradients, 2 runs (22 atoms, spin-polarised): 2.5 min (240 k-points) and 3.9 min (546 k-points) on 16 vCPUs.", "r²SCAN single point (22 atoms, 280 k-points, spin-polarised): 3.1 min on 16 vCPUs (AMD EPYC).", "Together these used 2.5 vCPU-hours."]}}